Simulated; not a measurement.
{"formula": "PtCu4Zn5", "space_group": "P4/mmm", "property": "electric field gradients and quadrupole couplings", "method": {"name": "r²SCAN", "program": "dft", "known_error": "These runs use's own PAW data, which differ from the ground state's."}, "notes": ["The gradients are for atoms at rest. Vzz is the tensor's principal value of largest size. A coupling is the size of eQVzz/h, for the isotope's tabulated quadrupole moment Q (Stone, IAEA, INDC(NDS)-0833, 2021). A site's number counts its element's sites in the structure's order.", "Spin–orbit coupling is left out, which can move the gradients at and beside Pt. In our tests it moved some heavy elements' by next to nothing, and Bi's in Bi₂Se₃ by over half.", "We haven't compared a gradient at Pt with measurement, so the known error doesn't cover it."], "values": {"sites": {"Pt": {"Vzz_1e21_V_per_m2": 8.03, "asymmetry": 0.0, "Vzz_axis": "along c"}, "Cu1": {"Vzz_1e21_V_per_m2": 0.51, "asymmetry": 0.0, "isotope": "63Cu", "quadrupole_coupling_size_MHz": 2.71, "highest_NQR_line_MHz": 1.35}, "Cu2": {"Vzz_1e21_V_per_m2": null}, "Zn1": {"Vzz_1e21_V_per_m2": null}, "Zn2": {"Vzz_1e21_V_per_m2": -1.32, "asymmetry": 0.0, "isotope": "67Zn", "quadrupole_coupling_size_MHz": 3.88, "highest_NQR_line_MHz": 1.16}, "Zn3": {"Vzz_1e21_V_per_m2": null}}}, "structure": {"cell": {"a": 2.911, "c": 15.083}, "sites": [["Pt", "1a", 0, 0, 0], ["Cu", "2g", 0, 0, 0.2092], ["Cu", "2g", 0, 0, 0.4029], ["Zn", "1d", 0.5, 0.5, 0.5], ["Zn", "2h", 0.5, 0.5, 0.1103], ["Zn", "2h", 0.5, 0.5, 0.3054]], "relaxed_in": "r²SCAN", "starting_structure": "a calculated one from the Alexandria database"}, "ground_state": {"method": "r²SCAN", "program": "dft", "energy_above_hull_meV_per_atom": 26, "magnetic_order": "none"}, "notes_on_the_results": {"notes": ["In 10²¹ V/m², Vzz comes out as +0.14 (asymmetry 0.00) at Cu2, +0.22 (asymmetry 0.00) at Zn1 and −0.04 (asymmetry 0.00) at Zn3. That isn't given as a value, since it changes much with the k-points.", "By Löwdin's projections in the DFT code, Pt's d orbitals hold 9.31 electrons, and dxy + dx²−y² − (dxz + dyz)/2 − dz² is −0.04, with z along the axis of Vzz. These counts move charge from anions to cations, so they compare only between sites with like neighbours, and to about 0.03 electron. A positive imbalance makes Vzz more positive, but uneven p orbitals, which aren't counted, often outweigh it.", "The gradient at Pt is what is left of large parts that cancel.", "At Cu1 and Zn2, a coarser mesh of k-points may change the gradient by up to a quarter, or by 0.04 × 10²¹ V/m² where it is small."]}, "run_times": {"this_property": ["r²SCAN single point with electric field gradients (10 atoms, 3,136 k-points): 1.7 min on 4 vCPUs (Intel Xeon).", "r²SCAN single point with electric field gradients on a coarser k-mesh as a check (10 atoms, 1,452 k-points): 30 s on 4 vCPUs (Intel Xeon).", "r²SCAN single point (10 atoms, 676 k-points): 34 s on 4 vCPUs (AMD EPYC).", "Together these used 11 vCPU-minutes."]}}